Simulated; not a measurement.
{"material": "amorphous Si₇₆B₂₄ oxynitride with 76% N", "nominal_atomic_percent": {"B": 10.16, "N": 43.83, "O": 13.84, "Si": 32.17}, "how_its_cells_were_made": "The learned potential PET-MAD-S 1.6 cooled 6 melts of about 98 atoms (starting temperature 3700 to 4200 K) at 100 to 120 K/ps, with its pressure corrected to DFT's, to 45% of their starting temperature, and then to 300 K in a few ps. VASP, in r²SCAN+rVV10 without spin, then relaxed each glass's atoms and volume at 0 K. Springs kept the hot anions from pairing. So fast a quench leaves more disorder than a real glass has, and the composition may really crystallise or unmix.", "caution": "Some of these results are doubtful; see the notes after them.", "cell": "Number 6 of 6. One cell's values scatter about the glass's.", "atoms_in_the_cell": {"B": 10, "N": 44, "O": 13, "Si": 32}, "structure": {"method": "A learned potential's quench, last relaxed in r²SCAN+rVV10 by our DFT code.", "cubic_cell_side_angstrom": 10.474, "positions_angstrom": {"B": [[2.88, 0.11, 9.13], [4.11, 1.28, 0.24], [1.34, 4.55, 9.33], [6.3, 3.82, 5.44], [4.12, 7.14, 9.44], [7.6, 9.24, 0.96], [0.48, 1.04, 8.81], [9.02, 8.38, 5.35], [7.45, 5.4, 4.37], [7.54, 1.02, 4.44]], "N": [[5.3, 9.13, 3.86], [7.65, 3.76, 1.59], [8.33, 2.4, 9.67], [5.67, 4.05, 6.55], [2.61, 3.31, 3.66], [4.19, 6.6, 8.14], [6.64, 0.42, 5.45], [2.94, 6.76, 10.15], [0.32, 7.92, 10.3], [3.67, 2.03, 1.2], [3.96, 7.57, 2.02], [7.15, 10.01, 10.24], [6.65, 6.32, 3.64], [1.2, 0.96, 4.04], [6.72, 8.42, 1.77], [2.25, 2.66, 6.06], [8.88, 1.18, 4.49], [9.37, 6.49, 2.34], [1.03, 5.77, 4.22], [0.48, 8.62, 3.27], [2.47, 9.3, 9.15], [8.99, 9.21, 1.33], [8.35, 3.85, 7.18], [6.82, 6.39, 7.55], [1.58, 6.95, 7.92], [5.17, 8.02, 9.99], [10.0, 0.18, 9.56], [4.37, 0.4, 9.65], [9.33, 7.04, 8.36], [0.0, 3.48, 5.02], [10.36, 7.87, 5.72], [2.84, 5.33, 5.99], [6.03, 9.05, 7.78], [0.43, 5.13, 10.01], [7.92, 0.83, 7.82], [6.58, 1.35, 3.3], [2.23, 4.13, 8.39], [0.01, 2.13, 7.93], [8.17, 8.73, 6.48], [1.96, 1.19, 8.74], [8.35, 8.47, 4.04], [2.78, 7.87, 4.6], [7.12, 3.91, 4.33], [5.2, 3.75, 2.59]], "O": [[5.0, 7.18, 5.75], [4.14, 5.7, 3.76], [1.43, 6.54, 1.81], [8.53, 5.43, 0.06], [5.67, 5.96, 1.23], [10.26, 4.25, 2.13], [6.55, 4.3, 9.24], [8.52, 5.66, 5.17], [4.02, 1.01, 4.6], [0.88, 10.38, 1.35], [3.16, 4.76, 1.41], [0.04, 5.33, 6.75], [2.89, 9.9, 2.83]], "Si": [[8.79, 2.39, 7.94], [6.74, 8.12, 3.5], [5.42, 7.36, 7.28], [7.94, 7.59, 7.68], [3.68, 6.48, 5.09], [8.29, 0.64, 9.5], [6.66, 2.99, 2.86], [10.3, 1.88, 4.51], [5.4, 5.43, 2.78], [8.85, 5.0, 1.68], [6.81, 4.63, 7.64], [1.1, 7.53, 4.49], [7.18, 10.11, 6.83], [10.38, 9.53, 0.33], [1.29, 10.12, 2.89], [5.45, 0.35, 4.24], [9.92, 6.45, 9.88], [2.91, 6.36, 1.29], [0.11, 6.9, 7.14], [1.78, 4.24, 4.98], [9.39, 8.21, 2.68], [3.56, 3.38, 2.2], [9.42, 4.47, 5.93], [2.75, 5.68, 7.63], [3.71, 8.62, 3.35], [7.65, 3.79, 10.32], [5.59, 9.6, 9.44], [2.63, 1.87, 4.61], [0.42, 5.66, 2.68], [1.81, 7.86, 9.38], [5.41, 7.58, 1.11], [1.74, 2.55, 7.66]]}}, "density": {"method": "The volume that VASP's r²SCAN+rVV10 gave after the learned potential's quench.", "known_error": "It was 4% from the measured density (root mean square) in 45 oxide glasses and dense films.", "g_per_cm3": 2.65}, "thermal_conductivity": {"method": "Calculated by the harmonic theory of Allen and Feldman, in r²SCAN+rVV10 without spin, by our plane-wave PAW DFT code. That relaxed the cell's atoms again at its volume, to 0.003 eV/Å, and found its force constants by perturbation theory, at 500 eV and Γ. They were interpolated to 4×4×4 wavevectors, with the long-ranged forces of the Born charges. A mode's diffusivity sums its couplings to the others by the heat flux, and we gave that sum's delta function a Gaussian's standard deviation of 1.8 meV, which is four spacings of the lower half of the modes. The modes have Bose–Einstein statistics, and the structure is frozen at every temperature. Anharmonicity, the long free paths of sound waves, any electrons' heat and a film's interfaces are left out.", "known_error": "It usually reads low, and it failed its check on films. For about 55 bulk oxide glasses at room temperature, it gave a median 0.8 of the measured value, and 0.65 to 1.1 for eight in ten. About a quarter of those were measured as diffusivities, which we multiplied by our own heat capacities. For 19 oxide and nitride films the median was 0.8 too, but that range was 0.5 to 1.6, and it predicted the changes between one laboratory's films no better than assuming none. In–Zn and In–Ga–Zn oxides read 0.45 to 0.75, and no oxide of Hf or Zr could be checked. Other temperatures are nearly unchecked, and the cold values can be much lower still, as Si₃N₄'s was at 100 K.", "cautions": ["Some of these results are doubtful; see the notes after them."], "at_300_k_w_per_m_k": 1.16, "along_x_y_and_z_at_300_k_w_per_m_k": [1.25, 1.09, 1.16], "by_temperature_w_per_m_k": {"100 K": 0.431, "150 K": 0.692, "200 K": 0.895, "250 K": 1.05, "300 K": 1.16, "400 K": 1.32, "500 K": 1.42, "600 K": 1.48}, "notes_on_the_results": {"cautions": ["In this cell, halving or doubling the Gaussian changes the value at 100 K by 12%."]}}, "dielectric_response": {"method": "Perturbation theory in r²SCAN+rVV10 by our DFT code, on a shifted 2×2×2 mesh, with the ions' part from the harmonic modes at Γ. One soft mode can dominate that part in a cell.", "known_error": "These weren't themselves checked against measurements. In 356 oxide cells both constants were a median 2% above those of a method in VASP, whose static constant erred by about 25% against measured oxides. That one was 1.6 to 1.8 times too high for five of nine films with much La or Zr, and only 0.4 to 0.6 of the four highest measured constants, those of Nb₂O₅, SrTa₂O₆, LaLuO₃ and a bismuth borate.", "electronic_dielectric_constant": 3.52, "static_dielectric_constant": 8.47, "mean_born_charges_e": {"B": 1.92, "N": -2.27, "O": -1.93, "Si": 3.31}}, "notes_on_the_results": {"caution": ["In this cell, as last relaxed in r²SCAN+rVV10 by our DFT code, boron has only two neighbours within 2 Å at 3 of 10 sites. The learned potential's fast quench often leaves such atoms, which a real glass needn't have. In r²SCAN+rVV10, cells with them typically have a harmonic mode at 1,800 to 2,100 cm⁻¹, which cells without them lack."]}, "run_times": ["r²SCAN+rVV10 relaxation, perturbation theory with a field and Allen–Feldman sums in our DFT code (99 atoms): 337 s on 16 vCPUs (AMD EPYC)."]}